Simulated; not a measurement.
{"formula": "Y3PtAg2In3", "space_group": "P-62m", "property": "Bader charges", "method": {"name": "r²SCAN, with Bader's analysis of the density", "program": "our DFT code", "known_error": "In our tests on over 100 crystals, our DFT code's and VASP's mean charges of an element differed by 0.01 e in the median, and by about 0.3 e at most, in perchlorates, where our DFT code's match a calculation with all the electrons."}, "notes": ["A Bader charge is not an oxidation state: in a salt it's usually smaller, and in an alloy it also counts how the atoms share the space.", "Our own script averages the atoms' charges, and gives any maximum of the density on a bond between two like atoms of a non-metal or metalloid to those atoms.", "Electrons between the atoms, as in an electride, count as an atom's unless the density has a maximum there.", "The values leave out spin–orbit coupling."], "structure": {"cell": {"a": 7.69, "c": 3.992}, "sites": [["Y", "3f", 0.3974, 0, 0], ["Pt", "1a", 0, 0, 0], ["Ag", "2d", "1/3", "2/3", 0.5], ["In", "3g", 0.7439, 0, 0.5]], "relaxed_in": "r²SCAN", "starting_structure": "a calculated one from the Open Quantum Materials Database"}, "values": {"mean_charges_e": {"Y": 1.68, "Pt": -1.64, "Ag": -1.42, "In": -0.19}, "mean_basin_volumes_Å3": {"Y": 16.6, "Pt": 26.0, "Ag": 28.0, "In": 24.2}}, "ground_state": {"method": "r²SCAN", "program": "our DFT code", "energy_above_hull_meV_per_atom": 28, "magnetic_order": "none"}, "run_times": {"this_property": ["Our DFT code, r²SCAN single point with Bader charges (9 atoms, 637 k-points): 47 s on 4 vCPUs (AMD EPYC)."]}}